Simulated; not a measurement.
{"formula": "Pd4PtIn5", "space_group": "P4/mmm", "property": "relaxed structure and formation energy", "method": {"name": "r²SCAN", "program": "our DFT code", "known_error": "On alloys and other crystals with few anions or none in our tests, it missed measured formation enthalpies by 0.05 eV per atom and volumes by 1.5% on average. Its competing phases and elements may have used any of our builds. Put on one zero, their energies agreed within 0.13 meV per atom in nine of ten, but about one magnetic run in fifty ended in another state."}, "notes": ["A learned potential took the relaxation's first steps, and DFT finished it. No distortion of lower symmetry was looked for, except any that an order of spins or orbitals brings, so the crystal may be unstable against one.", "The values with spin–orbit coupling rest on a further run, with no atom moved. All the others leave it out. In our tests on six compounds, our DFT code and VASP differed by 0.01 eV per atom on average in the coupling's effect on the formation energy.", "The hull is built from a list of measured and predicted phases of these elements, in the same method. Most of those were relaxed by a learned potential and then loosely by DFT, which in a few left the potential's cell as it was.", "In our tests the cohesive energies of 22 transition metals missed by 0.4 eV per atom on average, and a compound carries its elements' errors in proportion.", "The states at the Fermi level are averaged over about 0.1 eV.", "A label such as Pd1 counts that element's sites, in the structure's order.", "The formation energy is relative to fcc Pd (ferromagnetic in r²SCAN, unlike the real metal; the moments lower that metal by about 10 meV per Pd atom), fcc Pt and tetragonal In.", "Our list of phases has no other structure of this formula, so none was compared."], "structure": {"cell": {"a": 3.275, "c": 16.304}, "sites": [["Pd", "2g", 0, 0, 0.2008], ["Pd", "2g", 0, 0, 0.4001], ["Pt", "1a", 0, 0, 0], ["In", "1d", 0.5, 0.5, 0.5], ["In", "2h", 0.5, 0.5, 0.1004], ["In", "2h", 0.5, 0.5, 0.3007]], "relaxed_in": "r²SCAN", "before_relaxation": {"source": "a calculated one from the Alexandria database", "space_group": "P4/mmm", "cell": {"a": 3.321, "c": 16.318}, "sites": [["Pd", "2g", 0, 0, 0.2008], ["Pd", "2g", 0, 0, 0.4], ["Pt", "1a", 0, 0, 0], ["In", "1d", 0.5, 0.5, 0.5], ["In", "2h", 0.5, 0.5, 0.1004], ["In", "2h", 0.5, 0.5, 0.3006]]}}, "values": {"formation_energy_eV_per_atom": -0.549, "energy_above_hull_meV_per_atom": 43, "cohesive_energy_eV_per_atom": 3.96, "band_gap_eV": 0.0, "states_at_fermi_level_per_eV_per_atom": 0.31, "unenhanced_sommerfeld_coefficient_mJ_per_K2_per_mol_of_atoms": 0.73, "density_g_per_cm3": 11.35, "volume_Å3_per_atom": 17.48, "magnetic_order": "none", "formation_energy_with_spin_orbit_eV_per_atom": -0.538, "band_gap_with_spin_orbit_eV": 0.0, "states_at_fermi_level_with_spin_orbit_per_eV_per_atom": 0.31, "dimensions_of_bonding": 3, "is_polar": false, "nearest_neighbours_Å": {"Pd–In": 2.83, "Pt–In": 2.84}, "neighbours": {"Pd1": "8 In (4 at 2.83 and 4 at 2.84 Å), 5 Pd (1 at 3.25 and 4 at 3.27 Å) and 1 Pt at 3.27 Å", "Pd2": "8 In at 2.83 Å and 6 Pd (1 at 3.25, 1 at 3.26 and 4 at 3.27 Å)", "Pt": "8 In at 2.84 Å, 2 Pd at 3.27 Å and 4 Pt at 3.27 Å", "In1": "8 Pd at 2.83 Å and 6 In (2 at 3.25 and 4 at 3.27 Å)", "In2": "4 Pd at 2.84 Å, 4 Pt at 2.84 Å and 6 In (1 at 3.26, 4 at 3.27 and 1 at 3.28 Å)", "In3": "8 Pd at 2.83 Å and 6 In (1 at 3.25, 1 at 3.26 and 4 at 3.27 Å)"}, "lowest_mixture_of_other_formulas": [{"formula": "Pd13In9", "space_group": "P-3m1", "share_of_atoms": 0.629, "formation_energy_eV_per_atom": -0.588, "structure_is_by_analogy": true}, {"formula": "PtIn2", "space_group": "Fm-3m", "share_of_atoms": 0.3, "formation_energy_eV_per_atom": -0.608, "structure_is_from": "the Materials Project"}, {"formula": "Pd2In3", "space_group": "P-3m1", "share_of_atoms": 0.071, "formation_energy_eV_per_atom": -0.556, "structure_is_from": "the Materials Project"}], "energy_above_that_mixture_meV_per_atom": 43}, "notes_on_the_results": {"notes": ["The relaxed crystal is itself among the listed phases, one from Alexandria.", "No lower state came from starting with parallel spins."]}, "run_times": {"relaxation_and_ground_state": ["The learned potential PET-MAD, first guess at the structure, which DFT may not use (10 atoms): 16 s on 4 vCPUs (AMD EPYC).", "Our DFT code, r²SCAN single point, 5 runs (10 atoms): from 12 s (50 k-points, spin-polarised) to 22 s (484 k-points) on 4 vCPUs (AMD EPYC), summing to 87 s.", "Our DFT code, r²SCAN relaxation (10 atoms, 256 k-points, 7 steps): 11 s on 16 vCPUs (AMD EPYC).", "Our DFT code, r²SCAN single point with band energies (10 atoms, 288 k-points, bands at 141 k-points): 11 s on 16 vCPUs (AMD EPYC).", "Our DFT code, r²SCAN single point with density of states (10 atoms, 98 k-points, 784-point k-mesh for the density of states): 18 s on 4 vCPUs (AMD EPYC).", "Our DFT code, r²SCAN+SOC single point with density of states (10 atoms, 98 k-points, 784-point k-mesh for the density of states): 25 s on 16 vCPUs (AMD EPYC).", "Together these used 21 vCPU-minutes."]}}